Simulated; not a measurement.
{"formula": "Zr4AsN3", "space_group": "P6_3/mmc", "property": "electric field gradients and quadrupole couplings", "method": {"name": "r²SCAN", "program": "dft", "known_error": "In our tests on 74 crystals, 83 quadrupole couplings of various elements lay typically 10% from the measured ones, and within 25% four times in five, though small ones can be far off."}, "notes": ["The gradients are for atoms at rest. Vzz is the tensor's principal value of largest size. A coupling is the size of eQVzz/h, for the isotope's tabulated quadrupole moment Q (Stone, IAEA, INDC(NDS)-0833, 2021). A site's number counts its element's sites in the structure's order."], "caution": "Some of these results are doubtful; see the notes after them.", "structure": {"cell": {"a": 3.332, "c": 23.056}, "sites": [["Zr", "4e", 0, 0, 0.1664], ["Zr", "4f", "1/3", "2/3", 0.0583], ["As", "2c", "1/3", "2/3", 0.25], ["N", "2a", 0, 0, 0], ["N", "4f", "1/3", "2/3", 0.6114]], "relaxed_in": "r²SCAN", "starting_structure": "a calculated one from the Open Quantum Materials Database"}, "values": {"sites": {"Zr1": {"Vzz_1e21_V_per_m2": null}, "Zr2": {"Vzz_1e21_V_per_m2": 1.39, "asymmetry": 0.0, "isotope": "91Zr", "quadrupole_coupling_size_MHz": 5.9, "highest_NQR_line_MHz": 1.77}, "As": {"Vzz_1e21_V_per_m2": -2.11, "asymmetry": 0.0, "Vzz_axis": "along c", "isotope": "75As", "quadrupole_coupling_size_MHz": 15.9, "highest_NQR_line_MHz": 7.95}, "N1": {"Vzz_1e21_V_per_m2": -0.86, "asymmetry": 0.0, "isotope": "14N", "quadrupole_coupling_size_MHz": 0.425, "highest_NQR_line_MHz": 0.318}, "N2": {"Vzz_1e21_V_per_m2": 0.04}}}, "ground_state": {"method": "r²SCAN", "program": "dft", "energy_above_hull_meV_per_atom": 96, "magnetic_order": "none"}, "notes_on_the_results": {"notes": ["In 10²¹ V/m², Vzz comes out as +0.16 (asymmetry 0.00) at Zr1. That isn't given as a value, since it changes much with the k-points.", "By Löwdin's projections, As's p orbital along the axis of Vzz holds 1.32 electrons, and the two across it 1.25 each on average. These counts move charge from anions to cations, so they compare only between sites with like neighbours, and to about 0.03 electron. In our tests an imbalance of under 0.2 electron followed the gradient poorly.", "At Zr2, N1 and N2, a coarser mesh of k-points may change the gradient by up to a quarter, or by 0.04 × 10²¹ V/m² where it is small.", "At N2 the asymmetry comes out as 0.00, and 14N's coupling and highest NQR line as 0.018 and 0.014 MHz. Only Vzz is given as a value, and it shows only that the gradient is near zero, since in a metal so small a one may be mostly the k-mesh's noise."]}, "run_times": {"this_property": ["r²SCAN single point with electric field gradients, 2 runs (16 atoms): 6 s (1,083 k-points) and 18 s (675 k-points) on 16 vCPUs.", "r²SCAN single point (16 atoms, 675 k-points): 9 s on 16 vCPUs (AMD EPYC).", "Together these used 8.8 vCPU-minutes."]}}